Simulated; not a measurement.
{"formula": "InF3", "space_group": "R-3c", "property": "point defect", "of": {"defect": "interstitial Cu"}, "method": {"name": "HSE06 supercell at one k-point, with the atoms held where r²SCAN left them after a search in PBEsol, and corrected for its size", "program": "VASP 6.6.1, with our DFT code for the band gap and the permittivities, and pydefect 0.10.1 for the correction"}, "notes": ["Charges from +3 to −1 were calculated, in a supercell of 64 atoms whose images lie 10.6 Å apart. There, at one mean-value k-point, away from Γ, VASP relaxed 13 defect structures with PBEsol, and then, with r²SCAN, the best at each charge that the defect held. A relaxation stops, often at its first step in the second functional, once it is predicted to gain under 4 meV more in the first or 8 meV in the second, and that gain is counted. One that runs out of steps may have up to 50 meV left. The size correction (after Kumagai and Oba) uses a static permittivity of 5.8 to 6.5 by axis.", "VASP then ran HSE06 on four of the defect's structures and on the perfect cell, with the atoms held. Those are the states that were stable in r²SCAN or might become so, with any other spin that lay lowest in PBEsol but that neither of the two could hold, and the hybrid hasn't tested any other charge. The valence-band top is the perfect cell's highest level, moved by r²SCAN's step from its k-point to the true top, and the gap of 6.5 eV is HSE06's by our DFT code.", "Each charge's spin was chosen at a k-point that splits degenerate levels, and in PBEsol unless another came close there, so a higher one may be the true one. Only the nearest neighbours are listed, so longer bonds may be left out.", "The remaining notes are on the crystal's structure and ground state.", "The gap of a halide in r²SCAN is typically 25 to 35% too narrow, by our tests."], "caution": "Some of these results are doubtful; see the notes after them.", "values": {"host_band_gap_eV": 6.45, "stable_charges": [3, 2, 1, 0], "further_charges_may_be_stable": true, "transition_levels": [{"charges": "+3/+2", "above_valence_band_eV": 0.08, "below_conduction_band_eV": 6.38}, {"charges": "+2/+1", "above_valence_band_eV": 3.75, "below_conduction_band_eV": 2.7}, {"charges": "+1/0", "above_valence_band_eV": null, "below_conduction_band_eV": null}]}, "structure": {"cell": {"a": 5.294, "c": 14.604}, "sites": [["In", "6b", 0, 0, 0], ["F", "18e", 0.3667, 0, 0.25]], "relaxed_in": "r²SCAN", "starting_structure": "a measured one from the Crystallography Open Database"}, "ground_state": {"method": "r²SCAN", "program": "our DFT code", "energy_above_hull_meV_per_atom": 0, "magnetic_order": "none"}, "notes_on_the_results": {"notes": ["As the Fermi level rises through the gap, the defect's charge goes from +3 to +2, then +1, then 0. (+3/+2) lies 0.08 eV above the valence-band top and 6.38 eV below the conduction-band bottom. (+2/+1) lies 3.75 eV above the valence-band top and 2.70 eV below the conduction-band bottom. (+1/0) isn't settled: at a charge of 0, not every starting structure settled in the search for a distortion that traps its electron. It isn't known whether the defect can turn negative.", "Counting from the valence-band top, the study from r²SCAN's energies, in the same gap, has (+3/+2) at 0.76 eV; (+2/+1) at 3.69 eV; (+1/0) not settled.", "At a charge of +1, it has 3 F at 2.01 to 2.10 Å. At a charge of +2, with one unpaired electron and 85% of the atoms' spin on one Cu, it has 6 F at 1.93 to 2.25 Å. At a charge of +3, with two unpaired electrons and 61% of the atoms' spin on one Cu, it has 6 F at 1.92 Å.", "In HSE06 some of the charge is in a band at a charge of 0, so that state is left out.", "Where Cu has a partly filled d or f shell, its levels are less sure, since its structures and spins come from semilocal functionals, and a hybrid too can misplace such a shell. That near the valence-band top, and at so high a charge, (+3/+2) may not lie in the gap at all, given the error of the correction for the cell's size.", "These further numbers aren't settled. A state at a charge of 0 isn't counted, since some of the charge is in a band. If it is counted, then by HSE06's own states, at +3, +2, +1 and 0, (+1/0) lies 0.10 eV inside the conduction band. The energy of so spread an electron depends on the cell. At its one k-point, the perfect crystal's lowest empty level lies 0.59 eV above the conduction-band bottom, and the electron gains up to 0.14 eV by exchange with itself.", "In the study in r²SCAN, the last hole at a charge of +3 is bound hardly more deeply, if at all, than one that traps itself in the perfect crystal, which gains 1.75 eV with its self-interaction avoided. So it may belong or pass to the host, and that charge may not be stable. HSE06 often makes so wide a gap too narrow, by a few tenths of an eV or, in the widest, by over 2 eV, so levels may lie further from one edge or both than is given, and one just inside the true gap may be missed."], "on_the_method": {"known_error": "This sort of defect wasn't checked systematically, but donors' levels deeper than 0.1 eV were 0.3 eV from measured ones on average, and anion vacancies' 0.5 eV."}}, "run_times": {"this_property": ["Our DFT code, r²SCAN single point (8 atoms, 108 k-points): 9 s on 4 vCPUs (Intel Xeon Platinum 8375C).", "Our DFT code, HSE06 single point with band energies (8 atoms, 50 k-points, bands at 2 k-points): 12 s on 16 vCPUs (AMD EPYC).", "Our DFT code, r²SCAN single point with band energies (8 atoms, 196 k-points, bands at 4 k-points): 7 s on 4 vCPUs (AMD EPYC).", "Our DFT code, r²SCAN DFPT Γ-point phonons, permittivity and Born charges with their ground state (8 atoms, 108 k-points, further k-points of its own for the field's response): 16 s on 16 vCPUs (AMD EPYC).", "pydefect, finite-size charge corrections, 19 runs: 2 to 3 s each on 4 vCPUs, summing to 44 s.", "Its runs, timed or not, include those on the perfect crystal, and the semilocal search for the defect's structures."]}}